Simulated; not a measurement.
{"formula": "RbAuI3", "space_group": "C2/m", "property": "a U for most anions' p and metals' d shells, and the gap", "method": {"name": "ACBN0, starting from the crystal as relaxed in r²SCAN+rVV10", "program": "Octopus 16.4; Quantum ESPRESSO 7.5", "run_in": "PBEsol+U by ACBN0", "as_run": ["Octopus calculated a U, less its J, for each shell below, from its own orbitals and occupations by ACBN0, self-consistently in PBEsol, without spin or spin–orbit coupling and with no atom moved."], "by_quantity": ["band gap: PBEsol with ACBN0's U's"], "in_general": "ACBN0 gives most anions' p shells and most metals' filled or filling d shells a U, from their Hartree–Fock energy, self-consistently in PBEsol without spin–orbit coupling. Its orbitals aren't orthogonalised, which can change gaps by 1 eV. A magnet starts from its ground state's order, and its orbitals' states aren't searched. On 67 crystals, four magnetic, our tests missed measured gaps by 0.5 eV on average, and by up to 2.4. Octopus calculates the U's and the bands, and Quantum ESPRESSO checks the gap with the same U's. Our own scripts read the gaps from them."}, "notes": ["Octopus calculated a U, less its J, for each shell below, from its own orbitals and occupations by ACBN0, self-consistently in PBEsol, without spin or spin–orbit coupling and with no atom moved.", "The band edges were sought on the k-mesh, and at the ground state's own edges and nearest valleys."], "structure": {"cell": {"a": 13.411, "b": 7.923, "c": 8.559, "beta": 119.11}, "sites": [["Rb", "4i", 0.2265, 0, 0.7223], ["Au", "2a", 0, 0, 0], ["Au", "2d", 0, 0.5, 0.5], ["I", "4i", 0.2221, 0, 0.1485], ["I", "8j", 0.0355, 0.2625, 0.3094]], "relaxed_in": "r²SCAN+rVV10", "starting_structure": "a measured one from the Crystallography Open Database"}, "values": {"band_gap_by_ACBN0_in_eV": 0.52, "mean_U_of_the_most_electronegative_anion's_p_shell_by_ACBN0_in_eV": 3.2}, "notes_on_the_results": {"notes": ["Hubbard U: Au1 5d 5.68, Au2 5d 5.97, I1 5p 3.18 and I2 5p 3.17 eV. No other shell gets one. A state counts towards a U by its share on that shell, so the U is smaller, often by half, where the shell's band mixes with another.", "Band gap: those U's give 0.52 eV (Quantum ESPRESSO, which checks it, gives 0.52 eV). It is indirect, and the least direct one is 0.60 eV. In plain PBEsol, on the same structure, the gap is 0.46 eV."]}, "run_times": {"this_calculation": ["Octopus, PBEsol ACBN0 self-consistent DFT+U ground state with a second run without U (10 atoms, 2×2×2 k-mesh, 46×46×50 real-space grid): 27 min on 16 vCPUs (Intel Xeon)."]}}